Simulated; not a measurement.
{"formula": "RbI", "space_group": "Fm-3m", "property": "relaxed structure and ground state", "method": {"name": "r²SCAN+rVV10", "program": "dft", "spin_orbit_shift_from": {"band gap": "r²SCAN+rVV10+SOC", "formation energy": "r²SCAN+rVV10+SOC"}, "in_general": "The crystal is relaxed with density functional theory in a plane-wave PAW code, using r²SCAN+rVV10, with spin. That is r²SCAN, a meta-GGA functional, with the nonlocal rVV10 term for dispersion forces. DFT starts from a learned potential's guess (PET-MAD or PET-OMat) where that lies near the starting structure, and from the starting structure too where the guess goes far. A few collinear magnetic orders are tried wherever a moment survives, and the relaxation keeps the starting symmetry unless such an order lowers it. All this is at 0 K, for perfectly ordered crystals, without zero-point energy, spin–orbit coupling or a Hubbard U."}, "structure": {"cell": {"a": 7.303}, "sites": [["Rb", "4a", 0, 0, 0], ["I", "4b", 0.5, 0.5, 0.5]], "relaxed_in": "r²SCAN+rVV10", "starting_structure": "a measured one from the Crystallography Open Database", "before_relaxation": {"space_group": "Fm-3m", "cell": {"a": 7.329}, "sites": [["Rb", "4a", 0, 0, 0], ["I", "4b", 0.5, 0.5, 0.5]]}}, "values": {"volume_Å3_per_atom": 48.69, "density_g_per_cm3": 3.62, "formation_energy_eV_per_atom": -1.711, "cohesive_energy_eV_per_atom": 2.85, "band_gap_eV": 4.43, "least_direct_gap_eV": 4.43, "formation_energy_with_spin_orbit_eV_per_atom": -1.697, "band_gap_with_spin_orbit_eV": 4.12, "magnetic_order": "none"}, "measured": ["Measured at an unlisted temperature: a = 7.342 Å (Wyckoff, Crystal Structures, volume 1, 1963; COD 9008710). The relaxed volume is 1.6% smaller.", "The calculation began from the structure of COD 9009738 (the Crystallography Open Database).", "That cell is probably in kX units, and so 0.2% too short, which makes its volume 0.6% too small."], "notes_on_the_results": {"notes": ["Relaxed RbI: space group Fm-3m, 2 atoms in the primitive cell, 48.69 Å³ per atom, 3.62 g/cm³", "Neighbours: Rb has 6 I at 3.65 Å [RbI₆ octahedron]. I has 6 Rb at 3.65 Å.", "Formation energy: −1.711 eV per atom, from bcc Rb (space group Im-3m) and solid I₂ (space group Cmce).", "Magnetism: no moments survive from a start with parallel spins.", "Band gap (r²SCAN+rVV10): 4.43 eV, direct, at Γ.", "Band gap in r²SCAN+rVV10, with spin–orbit coupling: 4.12 eV, against 4.43 eV without it. With it the gap is direct, or nearly so.", "In r²SCAN+rVV10 the coupling raises the formation energy by 0.014 eV per atom, to −1.697."]}, "run_times": {"this_calculation": ["r²SCAN+rVV10 single point, 2 runs (2 atoms): 2 s (4×4×4 k-mesh) and 19 s (5×5×5 k-mesh, spin-polarised) on 4 vCPUs (Intel Xeon).", "r²SCAN+rVV10 relaxation, 2 runs (2 atoms): 15 s (7×7×7 k-mesh, 2 steps) and 31 s (5×5×5 k-mesh, 5 steps) on 4 vCPUs (Intel Xeon).", "r²SCAN+rVV10 single point with band energies, 2 runs (2 atoms, 5×5×5 k-mesh): 2 s (bands at 29 k-points) and 3 s (bands at 2 k-points) on 4 vCPUs (Intel Xeon).", "r²SCAN+rVV10+SOC single point with band energies, 2 runs (2 atoms, 4×4×4 k-mesh): 23 s (bands at 7 k-points) and 37 s (with a search for the band edges over many further k-points) on 4 vCPUs (Intel Xeon).", "Together these used 8.8 vCPU-minutes."]}}